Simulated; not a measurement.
{"formula": "CuMg2GaSe4", "space_group": "I-42m", "property": "point defect", "of": {"defect": "N on Se's site"}, "method": {"name": "r²SCAN supercell at one k-point, searched from several starting structures in PBEsol, corrected for its size, and set against HSE06's band edges", "program": "VASP 6.6.1, with our DFT code for the band edges and the permittivity, and pydefect 0.10.1 for the correction", "known_error": "Twenty-four acceptors' levels were 0.26 eV from measured ones on average, and mostly too deep, and localised holes were up to 0.8 eV too deep; formation energies were 0.5 eV off for Schottky and Frenkel pairs, nearly all in halides, and a like calculation of neutral oxygen vacancies was 0.8 eV off."}, "notes": ["Charges from +1 to −1 were calculated, in a supercell of 48 atoms whose images lie 10.8 Å apart. There, at one mean-value k-point, away from Γ, VASP relaxed nine defect structures with PBEsol, and then, with r²SCAN, the best at each charge that the defect held. A relaxation stops, often at its first step in the second functional, once it is predicted to gain under 4 meV more in the first or 8 meV in the second, and that gain is counted. One that runs out of steps may have up to 50 meV left. The size correction (after Kumagai and Oba) uses a static permittivity of 8.4 to 8.6 by axis.", "N₂ is taken as no richer than at 1000 K and 1 bar, and all else is at 0 K.", "Only the nearest neighbours are listed, so longer bonds may be left out.", "The remaining notes are on the crystal's structure and ground state.", "r²SCAN puts Cu's and Ag's filled d levels too high, so such a compound's gap is typically 0.6 to 1.1 eV too narrow, and can close."], "caution": "Some of these results are doubtful; see the notes after them.", "values": {"host_band_gap_eV": 2.21, "stable_charges": [0, -1], "further_charges_may_be_stable": true, "transition_levels": [{"charges": "0/-1", "above_valence_band_eV": 0.68, "below_conduction_band_eV": 1.54, "kind": "hole localised at the defect"}], "formation_energy_with_fermi_level_at_valence_band_top_eV": {"0": 2.58, "-1": 3.26}, "formation_energy_with_fermi_level_in_mid_gap_eV": 2.15, "growth_for_these_energies": {"favours_the_defect": "most", "chemical_potentials_from_elements_at_0_K_eV": {"N": -1.03, "Se": -0.91}, "in_equilibrium_with": ["the phases into which the crystal would decompose, in its place", "elemental Cu", "N₂ gas at 1000 K and 1 bar", "solid CuGaSe₂ from the Materials Project", "solid GaSe from the Materials Project"]}, "unpaired_electrons": {"0": 1, "-1": 0}, "capture_of_a_carrier": {"charge_before": 0, "captures": "electron", "zero_phonon_line_eV": 1.54, "relaxation_energy_eV": 0.21, "mean_phonon_energy_meV": 45, "huang_rhys_factor": null, "classical_barrier_to_nonradiative_capture_eV": 2.16, "emission_peak_if_radiative_eV": 1.33, "emission_width_at_300_K_eV": 0.27}}, "structure": {"cell": {"a": 5.779, "c": 11.509}, "sites": [["Cu", "2a", 0, 0, 0], ["Mg", "4d", 0, 0.5, 0.25], ["Ga", "2b", 0, 0, 0.5], ["Se", "8i", 0.2481, 0.2481, 0.3837]], "relaxed_in": "r²SCAN", "starting_structure": "a calculated one, made by putting other elements into a structure from the Materials Project or the Crystallography Open Database and relaxing it with the learned potential PET-OMat"}, "ground_state": {"method": "r²SCAN", "program": "our DFT code", "energy_above_hull_meV_per_atom": 30, "magnetic_order": "none"}, "notes_on_the_results": {"notes": ["Aligned by the mean electrostatic potential, HSE06's valence-band top lies 0.66 eV below r²SCAN's, and its conduction-band bottom 0.13 eV above r²SCAN's, whose gap is 1.43 eV with the supercell's settings. Unless it is said below, a deep level stays put while those edges move, so its depth changes by that edge's shift.", "At the level (0/−1) the hole is localised on a single Cu (one with 1 N and 3 Se neighbours). Its energy is taken from the orbital that it empties, in the distorted cell with that orbital filled, since r²SCAN would spread it out, and moves with the valence-band top from r²SCAN to HSE06. It isn't known whether the defect can turn positive, since no starting structure put a second hole into the first one's distortion.", "At a charge of −1, it has 1 Ga at 1.89 Å, 1 Cu at 1.99 Å and 2 Mg at 2.03 Å, where Se had 1 Ga at 2.43 Å, 1 Cu at 2.46 Å and 2 Mg at 2.56 Å. At a charge of 0 the defect has the localised hole. 69% of its orbital is on one Cu, with 9% on one N nearby. The Cu's bond to N, of 1.99 Å, shortens by 0.06 Å, and its 3 bonds to Se, of 2.66 to 2.69 Å, change by between −0.12 and +0.38 Å. The Cu moves 0.33 Å relative to those neighbours.", "These energies put the crystal 30 meV per atom above its competing phases of other formulas, so it is taken as level with them, which narrows the chemical potentials' range or fixes them.", "At a charge of 0 the defect can capture an electron from the conduction-band bottom, which frees 1.54 eV. The atoms then move, by 3.1 amu^½ Å in mass-weighted distance, and give 0.21 eV to phonons, so the emission peaks at 1.33 eV. Of that relaxation, 0.08 eV is the correction for the cell's size, mostly for the ions' polarisation beyond it. The motion and its forces are only those within the cell. By the forces that set off that motion, the phonons' mean energy is 45 meV, and so the Huang–Rhys factor is 4.6. That makes the band 0.23 eV wide at half its height in the cold, and 0.27 eV at 300 K. The two states' parabolas cross 2.2 eV up, which is the classical barrier to capture without light. Any error in HSE06's gap passes into these energies. Stiff modes rule the phonons' mean energy, and far softer ones the atoms' motion, so that Huang–Rhys factor can't be trusted. In our tests in GaN, this method's emission peaks were 0.15 to 0.9 eV too low.", "With the Fermi level at the valence-band top, the formation energy is 4.44 eV at a charge of +1. By these runs that charge is never stable, and in a larger cell the defect may not keep it."]}, "run_times": {"this_property": ["Our DFT code, r²SCAN single point (8 atoms, 75 k-points): 12 s on 4 vCPUs (Intel Xeon Platinum 8488C).", "Our DFT code, HSE06 single point with band energies (8 atoms, 75 k-points, bands at 2 k-points): 62 s on 16 vCPUs (AMD EPYC).", "Our DFT code, r²SCAN single point with band energies (8 atoms, 5×5×5 k-mesh, bands at 4 k-points): 7 s on 4 vCPUs (Intel Xeon 6975P-C).", "Our DFT code, r²SCAN DFPT Γ-point phonons, permittivity and Born charges with their ground state (8 atoms, 147 k-points, further k-points of its own for the field's response): 2.2 min on 4 vCPUs (Intel Xeon 6975P-C).", "pydefect, finite-size charge corrections, 12 runs: 2 to 3 s each on 4 vCPUs (AMD EPYC), summing to 26 s.", "Its runs, timed or not, include those on the perfect crystal, and any on an element, but not those behind its hull of competing phases."]}}